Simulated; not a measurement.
{"material": "amorphous SiO₂/largely crystalline HfO₂ with an oxide layer of 50% Mo and 50% Pm", "family": "dipole layers between amorphous silica and largely crystalline hafnia", "design": {"dopant": "Mo", "codopant": "Pm", "share": 50}, "added_cations_1e14_per_cm2": {"Mo": 3.63, "Pm": 3.63}, "method": "Learned potentials made this structure. NEP89 quenched the two films, and PET-MAD relaxed them, and then, with every mass set to 25 u, melted the middle of the stack at 5000 K, held it at 3200 K for 4.5 ps, cooled it to 1400 K in 9 ps and then to 100 K, and relaxed it. r²SCAN in our DFT code at 500 eV (PAW, Γ point, dipole correction) then relaxed it for up to 12 steps, towards 0.12 eV/Å. Atoms tagged 0 stayed where the potentials put them, and those tagged 2 moved as one body. The undoped stacks' and crystalline oxides' values were calculated beforehand in our DFT code, with the same PAW files. A threshold shift is the vacuum step of a blank, which is the same stack with a layer of HfO₂, less this stack's. The learned potential is poor for open 4f shells, so it melted La in place of Pm, and only the DFT relaxation tells the two apart. There Pm is trivalent, with its 4f electrons held in the core, so their levels are left out of the gap.", "check_against_measurements": "This method missed its check: for six elements, differences between mean shifts were 0.32 V off, where 0.25 was allowed and predicting no change gives 0.44. That supports a large change's direction, and not its size. The other quantities are unchecked. No measured shift was compared for Mo. No measured shift was compared for Pm.", "limits": "There is no silicon channel, gate metal or fixed charge, and the layer was put at the interface by hand. The potentials have no explicit long-range electrostatics. PET-MAD's energies favour large dipoles more than r²SCAN's do, so it probably exaggerates differences between layers. The slab's free faces can set its gap. The melt's height is fixed by an assumed volume for each oxide, which the added thickness mostly repeats.", "note": "This is one small glass. Its step scatters from glass to glass by 0.6 to 1.2 V, depending on the layer, so only the mean of many is a prediction. A state's shares are as our DFT code divides it among the atoms, and another division would give other shares.", "caution": "Some of these results are doubtful; see the notes after them.", "zero_of_the_shifts": "The blank only adds HfO₂ to HfO₂, which should shift nothing, yet its vacuum step lies 0.26 ± 0.05 V from that of the stack with no layer, for an unknown cause. So the zero of these shifts is unsure by about that much, and those from the blank were mostly more negative than the measured ones.", "threshold_shift_of_all_cells_V": {"mean": -0.366, "standard_error": 0.074, "cells": 124, "mean_from_the_stack_with_no_layer": -0.095}, "r2SCAN": {"vacuum_step_hafnia_less_silica_eV": -1.97, "slab_gap_eV": 1.605, "highest_filled_state_shares": {"O": 0.95, "Si": 0.04, "Hf": 0.0, "Pm": 0.01, "Mo": 0.0}, "lowest_empty_state_shares": {"O": 0.36, "Si": 0.0, "Hf": 0.04, "Pm": 0.0, "Mo": 0.6}, "threshold_shift_V": 0.972, "largest_force_left_eV_per_angstrom": 0.065, "dopants": {"Mo": {"effective_coordination_number": 4.27, "oxygen_bond_angstrom": 1.815, "share_of_its_oxygens_on_Si": 0.11, "share_of_its_oxygens_on_Hf": 0.61}, "Pm": {"effective_coordination_number": 5.63, "oxygen_bond_angstrom": 2.366, "share_of_its_oxygens_on_Si": 0.4, "share_of_its_oxygens_on_Hf": 0.48}}, "Si_O_Si_bridges": 42, "oxygens_on_one_Si": 12, "O_O_bonds": 0}, "structure_from_the_learned_potentials": {"cell_angstrom": [10.5, 10.5, 30.0], "elements": "O O Si Si Si Si O Si O O O Si O O O O O O O O Si Si Si Si O O O O O O O Si O O O O O O Si O Si O O O Si Si Si Si O O Si Si Si O O O Si O O O O O O Si Si Si O O O O O O Hf O O O Hf O Hf O O Hf Hf O Hf O O O O Hf O Hf Hf O O O O O O O O O O O O O O O O Hf O O Hf Hf O Hf O O O O Hf Hf Hf O Hf Hf Hf Hf O O O O O O Hf O O O O Hf Hf O O Hf O O O O Pm O O O O Pm O O Mo O Mo O Mo O O O O Pm Mo Pm O O", "tags": "01000011111001110101001001000010001001101101101111101111101100010011000011211122222122212221112211222121211111121222211212121221121122211211212111111111111111111111111111", "positions_angstrom": [[1.488, 1.186, 7.039], [3.581, 1.314, 10.183], [5.208, 3.607, 6.383], [2.001, 6.512, 8.604], [0.108, 1.765, 7.733], [2.524, 10.424, 6.813], [1.196, 3.202, 10.889], [10.094, 9.824, 11.792], [2.778, 5.156, 11.913], [7.964, 9.66, 15.415], [7.141, 3.14, 12.996], [10.142, 4.735, 8.033], [2.964, 9.984, 8.332], [8.971, 7.275, 9.823], [4.637, 9.463, 10.221], [9.241, 2.504, 11.685], [0.076, 7.246, 5.239], [0.695, 4.051, 13.28], [6.92, 10.474, 6.252], [3.704, 6.882, 15.622], [5.449, 0.636, 6.585], [6.545, 5.991, 6.525], [4.246, 5.69, 11.529], [3.738, 6.014, 6.248], [5.057, 3.62, 7.999], [6.45, 3.794, 10.223], [7.717, 6.801, 5.769], [5.443, 2.107, 5.906], [2.614, 6.814, 5.415], [1.752, 9.341, 5.881], [2.282, 7.164, 10.046], [5.653, 4.68, 9.063], [9.348, 0.839, 7.224], [1.266, 7.563, 7.608], [5.961, 9.342, 12.602], [9.539, 5.99, 7.213], [3.376, 6.123, 7.833], [4.63, 7.246, 11.869], [9.299, 5.845, 10.575], [9.103, 8.836, 6.354], [5.468, 8.574, 11.281], [10.47, 1.669, 9.313], [10.342, 3.314, 7.253], [8.664, 9.788, 10.937], [6.106, 3.397, 11.772], [9.23, 7.217, 6.169], [3.761, 1.42, 11.833], [7.118, 9.092, 16.673], [4.55, 5.419, 9.977], [9.239, 4.684, 9.401], [0.059, 2.054, 10.876], [4.172, 0.146, 9.211], [1.308, 7.306, 11.376], [8.461, 5.341, 11.855], [0.28, 6.062, 11.212], [2.037, 7.517, 12.763], [1.89, 3.813, 12.228], [7.96, 9.428, 8.449], [3.463, 0.082, 12.617], [6.71, 8.057, 10.402], [6.523, 4.466, 5.957], [3.907, 4.44, 5.82], [3.986, 0.092, 6.066], [8.108, 8.647, 9.865], [1.427, 7.761, 5.991], [8.323, 10.082, 7.022], [5.256, 4.695, 12.402], [5.967, 2.996, 20.784], [5.176, 6.732, 6.058], [1.083, 5.178, 8.644], [6.45, 5.825, 8.175], [5.37, 0.556, 8.205], [5.979, 9.906, 19.349], [2.465, 5.735, 21.121], [7.674, 4.384, 22.938], [1.22, 9.498, 14.808], [7.708, 7.117, 20.672], [9.517, 4.097, 17.237], [7.675, 8.165, 24.317], [0.68, 6.918, 22.736], [4.175, 4.39, 22.948], [5.925, 5.5, 23.221], [4.173, 8.168, 24.323], [7.76, 5.838, 19.123], [5.925, 0.256, 23.23], [0.675, 4.389, 22.947], [9.424, 1.619, 24.71], [7.701, 0.477, 19.382], [2.424, 1.624, 24.717], [4.174, 2.92, 24.341], [5.925, 1.621, 24.708], [0.631, 7.25, 20.566], [7.808, 1.982, 20.653], [9.585, 3.133, 20.618], [2.425, 9.316, 24.754], [2.425, 4.068, 24.761], [5.679, 5.147, 17.347], [3.62, 5.987, 18.958], [9.421, 4.064, 24.759], [0.678, 9.643, 22.938], [4.167, 1.671, 22.754], [5.815, 5.737, 20.922], [2.423, 6.874, 24.701], [0.802, 5.671, 19.261], [7.673, 1.666, 22.752], [8.234, 4.632, 14.868], [4.194, 2.553, 16.563], [5.774, 0.48, 21.109], [6.032, 8.302, 20.654], [6.064, 4.478, 19.271], [0.536, 0.662, 19.02], [4.163, 6.919, 22.737], [4.68, 6.885, 17.221], [0.677, 8.166, 24.322], [5.927, 9.312, 24.749], [2.425, 0.262, 23.235], [7.675, 9.639, 22.931], [9.529, 0.61, 21.109], [1.228, 3.31, 18.963], [4.173, 9.643, 22.938], [9.42, 4.589, 19.208], [0.674, 2.919, 24.342], [0.707, 1.81, 20.634], [9.426, 6.869, 24.689], [9.474, 9.832, 18.979], [9.425, 5.5, 23.221], [2.424, 5.506, 23.226], [4.152, 7.215, 20.558], [10.068, 9.556, 16.958], [5.928, 4.066, 24.76], [6.181, 7.854, 16.278], [0.43, 8.646, 11.151], [5.923, 6.872, 24.688], [0.676, 1.671, 22.755], [7.675, 2.917, 24.338], [4.052, 3.559, 19.24], [9.2, 8.407, 20.549], [9.423, 9.309, 24.747], [7.681, 3.323, 19.034], [9.172, 3.958, 13.171], [9.426, 0.256, 23.231], [2.471, 0.654, 20.981], [7.673, 6.913, 22.734], [4.225, 1.894, 20.646], [4.433, 0.749, 18.933], [9.91, 7.454, 15.141], [3.364, 10.324, 16.432], [9.247, 2.221, 14.653], [3.376, 8.753, 13.992], [3.012, 2.676, 12.57], [6.139, 10.358, 17.212], [0.543, 8.457, 18.988], [9.493, 9.766, 13.316], [7.338, 0.518, 13.302], [9.439, 5.847, 21.067], [6.884, 2.654, 16.196], [8.691, 2.748, 16.292], [2.475, 8.253, 20.683], [4.735, 0.943, 16.38], [0.476, 0.656, 11.602], [2.427, 4.44, 19.681], [4.486, 8.399, 18.698], [5.34, 0.773, 14.751], [7.727, 8.785, 18.18], [5.37, 1.926, 11.866], [2.386, 9.793, 18.722], [10.054, 9.128, 15.207], [6.101, 4.528, 14.997], [9.047, 1.401, 17.282], [2.444, 3.212, 21.088]]}, "structure_after_r2SCAN": {"cell_angstrom": [10.5, 10.5, 30.0], "elements": "O O Si Si Si Si O Si O O O Si O O O O O O O O Si Si Si Si O O O O O O O Si O O O O O O Si O Si O O O Si Si Si Si O O Si Si Si O O O Si O O O O O O Si Si Si O O O O O O Hf O O O Hf O Hf O O Hf Hf O Hf O O O O Hf O Hf Hf O O O O O O O O O O O O O O O O Hf O O Hf Hf O Hf O O O O Hf Hf Hf O Hf Hf Hf Hf O O O O O O Hf O O O O Hf Hf O O Hf O O O O Pm O O O O Pm O O Mo O Mo O Mo O O O O Pm Mo Pm O O", "tags": "01000011111001110101001001000010001001101101101111101111101100010011000011211122222122212221112211222121211111121222211212121221121122211211212111111111111111111111111111", "positions_angstrom": [[1.488, 1.186, 7.039], [3.622, 1.357, 10.15], [5.208, 3.607, 6.383], [2.001, 6.512, 8.604], [0.108, 1.765, 7.733], [2.524, 10.424, 6.813], [1.238, 3.311, 10.87], [10.236, 9.912, 11.601], [2.853, 5.247, 11.957], [8.293, 10.057, 15.146], [7.239, 3.202, 12.97], [10.142, 4.735, 8.033], [2.964, 9.984, 8.332], [9.023, 7.304, 9.786], [4.672, 9.475, 10.216], [9.332, 2.464, 11.718], [0.076, 7.246, 5.239], [0.787, 4.126, 13.274], [6.92, 10.474, 6.252], [3.952, 7.286, 15.425], [5.449, 0.636, 6.585], [6.545, 5.991, 6.525], [4.319, 5.766, 11.55], [3.738, 6.014, 6.248], [5.057, 3.62, 7.999], [6.521, 3.857, 10.208], [7.717, 6.801, 5.769], [5.443, 2.107, 5.906], [2.614, 6.814, 5.415], [1.752, 9.341, 5.881], [2.341, 7.15, 10.033], [5.653, 4.68, 9.063], [9.348, 0.839, 7.224], [1.266, 7.563, 7.608], [6.079, 9.462, 12.559], [9.539, 5.99, 7.213], [3.376, 6.123, 7.833], [4.696, 7.332, 11.887], [9.331, 5.883, 10.547], [9.103, 8.836, 6.354], [5.559, 8.651, 11.281], [10.461, 1.737, 9.306], [10.342, 3.314, 7.253], [8.757, 9.868, 10.838], [6.196, 3.486, 11.76], [9.23, 7.217, 6.169], [3.86, 1.519, 11.78], [7.462, 9.539, 16.427], [4.582, 5.435, 10.005], [9.256, 4.697, 9.41], [0.151, 2.119, 10.85], [4.172, 0.146, 9.211], [1.349, 7.35, 11.326], [8.489, 5.39, 11.828], [0.305, 6.112, 11.207], [2.045, 7.61, 12.71], [1.964, 3.895, 12.208], [7.96, 9.428, 8.449], [3.61, 0.204, 12.589], [6.787, 8.082, 10.426], [6.523, 4.466, 5.957], [3.907, 4.44, 5.82], [3.986, 0.092, 6.066], [8.163, 8.67, 9.845], [1.427, 7.761, 5.991], [8.323, 10.082, 7.022], [5.356, 4.781, 12.424], [6.491, 3.635, 20.422], [5.176, 6.732, 6.058], [1.083, 5.178, 8.644], [6.45, 5.825, 8.175], [5.37, 0.556, 8.205], [6.451, 10.49, 19.022], [2.935, 6.384, 20.741], [8.186, 5.067, 22.544], [1.481, 9.751, 14.54], [8.228, 7.766, 20.23], [10.026, 4.388, 16.903], [8.187, 8.848, 23.923], [1.192, 7.601, 22.342], [4.687, 5.073, 22.554], [6.437, 6.183, 22.828], [4.685, 8.851, 23.929], [8.266, 6.412, 18.711], [6.437, 0.939, 22.836], [1.187, 5.072, 22.554], [9.936, 2.302, 24.316], [8.183, 0.993, 19.136], [2.936, 2.307, 24.323], [4.686, 3.603, 23.947], [6.437, 2.304, 24.314], [1.132, 7.875, 20.169], [8.33, 2.595, 20.262], [10.102, 3.776, 20.186], [2.937, 9.999, 24.36], [2.937, 4.751, 24.367], [6.06, 5.653, 16.997], [4.068, 6.576, 18.626], [9.933, 4.747, 24.365], [1.19, 10.326, 22.544], [4.679, 2.354, 22.36], [6.324, 6.375, 20.523], [2.935, 7.556, 24.307], [1.293, 6.253, 18.88], [8.185, 2.349, 22.358], [8.411, 4.725, 14.823], [4.545, 3.124, 16.005], [6.224, 1.132, 20.735], [6.519, 8.925, 20.349], [6.582, 5.076, 18.911], [1.069, 1.256, 18.656], [4.675, 7.602, 22.343], [5.048, 7.399, 16.917], [1.189, 8.849, 23.928], [6.439, 9.995, 24.355], [2.937, 0.945, 22.841], [8.187, 10.322, 22.537], [10.05, 1.299, 20.746], [1.786, 3.888, 18.568], [4.685, 10.326, 22.544], [9.931, 5.183, 18.754], [1.186, 3.602, 23.948], [1.212, 2.457, 20.23], [9.938, 7.552, 24.296], [9.988, 10.454, 18.554], [9.937, 6.183, 22.828], [2.936, 6.189, 22.832], [4.649, 7.844, 20.206], [10.353, 9.891, 16.65], [6.44, 4.749, 24.366], [6.536, 8.32, 15.994], [0.516, 8.695, 10.977], [6.435, 7.555, 24.294], [1.188, 2.354, 22.361], [8.187, 3.6, 23.944], [4.553, 4.178, 18.874], [9.735, 9.035, 20.163], [9.935, 9.992, 24.353], [8.171, 3.886, 18.628], [9.275, 4.033, 13.127], [9.938, 0.939, 22.837], [2.998, 1.308, 20.582], [8.185, 7.596, 22.34], [4.741, 2.556, 20.26], [4.933, 1.416, 18.522], [10.15, 7.705, 14.974], [3.715, 10.893, 16.27], [9.364, 2.355, 14.573], [3.46, 8.852, 13.768], [3.091, 2.761, 12.503], [6.516, 10.81, 16.925], [1.114, 9.093, 18.617], [9.661, 9.917, 13.123], [7.541, 0.633, 13.084], [9.929, 6.498, 20.671], [7.117, 2.924, 16.264], [8.945, 3.061, 16.176], [2.983, 8.9, 20.368], [5.101, 1.47, 16.15], [0.677, 0.707, 11.461], [2.922, 5.056, 19.311], [4.922, 8.982, 18.393], [5.751, 1.129, 14.573], [8.086, 9.27, 17.945], [5.457, 2.026, 11.797], [2.929, 10.431, 18.563], [10.316, 9.378, 14.934], [6.212, 4.575, 14.924], [9.441, 1.726, 17.166], [2.93, 3.882, 20.748]]}, "notes_on_the_results": {"known_limit": "Where our DFT code holds a lanthanide's 4f shell in the core, it uses pslibrary's PAW files with an added f projector. That projector was set by agreement with VASP, so a repeat in VASP isn't wholly independent. "}, "run_times": ["melt and quench of 2 cells with the learned potential PET-MAD, 64 runs (170 atoms): 2,472 to 7,018 s each on 4 vCPUs (AMD EPYC, Intel Xeon).", "r²SCAN relaxation in our DFT code, 126 runs (170 atoms): 130 to 1,284 s each on 16 vCPUs (AMD EPYC, Intel Xeon).", "HSE06 single point in our DFT code, 4 runs (170 atoms): 498 to 1,972 s each on 16 vCPUs (AMD EPYC, Intel Xeon)."]}